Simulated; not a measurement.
{"material": "P2₁/c La₂Si₂O₇(001) on Pnma GeSe(100)", "family": "junctions of semiconductors and insulators", "design": {"substrate": "GeSe", "film": "La2Si2O7", "fit": 1}, "method": "One abrupt interface between two stoichiometric slabs in vacuum, at 0 K, with the film strained to the substrate. Indices are on the axes of each space group's standard setting. Each crystal was relaxed beforehand in r²SCAN+rVV10 in VASP. The learned potential PET-MAD ranked its faces and endings, and with D3 chose the arrangement, and but for magnetic metals and some other magnets set the film's thinning and inner displacements and each slab's far face, which DFT holds as they are. r²SCAN+rVV10 in our DFT code (PAW, 480 eV, dipole correction) relaxed up to 6 Å on each side of the interface, and the same atoms of each slab alone, for up to three pairs of endings. The values are those of the pair with the highest work of separation less the cost of its two cuts, which is the potential's less what the bare slabs gain in DFT. That pair's bare film is then compared, by its shape, with a table, made once beforehand, of the substrates that this library's calculations relaxed for the same cut of its face. Here the most like of them lies clearly above the lowest in a cell that tiles this one, of those with no more paired anions. So the film is also started from that lowest slab, strained to fit, and relaxed and run in the same way as the search's. It ends 0.22 J/m² lower, so the work of separation, the film's bare levels and the dipole are that film's. The field that carries the film's band edges to the interface in the joined cell is still fitted with the search's own film. Band edges are those of the unstrained bulk crystals in HSE06, plus any spin–orbit shift, lined up by the atoms' potentials in each slab's middle, and followed to the interface along any field there. The spin–orbit shifts of GeSe and La₂Si₂O₇ are from r²SCAN in VASP.", "check_against_measurements": {"summary": "The valence offsets were compared with published measurements on 103 pairs, whatever face was measured, and the conduction offsets on 40, many of them derived from measured gaps. They were 0.91 and 0.93 eV off (root mean square). Half of the valence offsets were within 0.38 eV, but 19 missed by over 1 eV, and the worst by 3.9 eV. Sorted afterwards, those with a face that is said to be made neutral by a partly filled plane, or with a warning of a field, did no better than predicting no change, and those with a gap of over 6 eV were about 1.2 eV off. The work and the dipole are unchecked. About a fifth of the library was added after this comparison: most of its magnets, ordered alloys and semimetals, every crystal of over 24 atoms, and those with Pr, Nd or a noble gas.", "properties": {"valence offset": {"bar": "missed, with a mean error in a change of 0.92 eV, against a bar of 0.35 and 1.76 for predicting no change", "least_change_taken_as_resolved": "0.95 eV"}, "conduction offset": {"bar": "missed, with a mean error in a change of 0.70 eV, against a bar of 0.35 and 1.42 for predicting no change", "least_change_taken_as_resolved": "0.95 eV"}}}, "warnings": ["Only those faces of La₂Si₂O₇ that have small cells were tried, so it may have one of lower energy.", "Nothing tests how far the two crystals would react in time, or whether this interface could be grown. Other faces, endings or oxygen contents can give very different values."], "caution": "Some of these results are doubtful; see the notes after them.", "substrate": {"formula": "GeSe", "space_group": "Pnma", "lattice_lengths_A": [10.904, 3.785, 4.571], "face": "(100)", "cells_in_the_ending": 1, "outer_planes_before_relaxing": "GeSe, GeSe at 2.6 Å", "on_the_relaxed_bare_face": "each element's outermost atom lies at a depth of 0.0 Å for Ge and 0.2 Å for Se", "hse06_gap_eV": 1.33, "r2scan_rvv10_gap_without_spin_orbit_coupling_eV": 1.04, "spin_orbit_coupling_included": true, "bare_ionisation_energy_eV": 4.96, "bare_electron_affinity_eV": 3.63}, "film": {"formula": "La2Si2O7", "space_group": "P2_1/c", "lattice_lengths_A": [5.424, 8.746, 14.177], "face": "(001)", "cells_in_the_ending": 1, "outer_planes_before_relaxing": "LaO, O at 0.4 Å, SiO at 1.2 Å, LaO₂ at 2.4 Å", "on_the_relaxed_bare_face": "each element's outermost atom lies at a depth of 0.0 Å for O, 0.7 Å for Si and 1.5 Å for La", "note": "The lattice lengths are the unstrained crystal's, and the bare levels the strained film's.", "hse06_gap_eV": 6.95, "r2scan_rvv10_gap_without_spin_orbit_coupling_eV": 5.57, "spin_orbit_coupling_included": true, "bare_ionisation_energy_eV": 9.27, "bare_electron_affinity_eV": 2.32}, "fit": "2 cells of La₂Si₂O₇(001) on 6 of GeSe(100), with [010] along [001], in 103.8 Å² and 252 atoms; the film is strained by +4.7% and +4.5% in the plane and −3.6% along its normal", "values": {"valence_offset_eV": null, "conduction_offset_eV": null, "work_of_separation_J_per_m2": 0.31, "shortest_distance_across_A": 1.89, "interface_dipole_eV": null, "alignment": null}, "standard_errors": {}, "definitions": {"valence_offset_eV": "The film's valence edge less the substrate's.", "conduction_offset_eV": "The film's conduction edge less the substrate's.", "work_of_separation_J_per_m2": "The energy to part the interface into two relaxed slabs, with the film still strained.", "shortest_distance_across_A": "The shortest distance between an atom of the substrate and one of the film.", "interface_dipole_eV": "How far joining raises the film's levels against the substrate's, from where a common vacuum level puts them."}, "search": ["the learned potential PET-MAD, with D3's dispersion, relaxed 32 placings of 2 pairs of endings, and has a work of separation of 0.60 J/m² for this one, against its own bare slabs", "GeSe ends, before relaxing and in one cell of its face, in GeSe, GeSe at 2.6 Å", "La₂Si₂O₇ ends, before relaxing and in one cell of its face, in LaO, O at 0.4 Å, SiO at 1.2 Å, LaO₂ at 2.4 Å"], "other_endings": null, "bonding": "shortest distance across 1.89 Å (O–Ge, the film's atom first); contacts within 1.17 times their covalent radii and 0.7 Å of both atoms' shortest: O–Ge 1.0 per nm² at 1.89 Å, La–Se 2.9 per nm² at 3.13–3.52 Å, La–Ge 2.9 per nm² at 3.33–3.70 Å", "structure": {"cell_A": [[0.0, 9.142, 0.0], [-11.356, 0.0, 0.0], [0.0, 0.0, 60.48]], "symbols": "Ge Se Se Ge Ge Se Se Ge Ge Se Se Ge Ge Se Se Ge Ge Se Se Ge Ge Se Se Ge Ge Se Se Ge Ge Se Se Ge Ge Se Se Ge Ge Se Se Ge Ge Se Se Ge Ge Se Se Ge Ge Se Se Ge Ge Se Se Ge Ge Se Se Ge Ge Se Se Ge Ge Se Se Ge Ge Se Se Ge Ge Se Se Ge Ge Se Se Ge Ge Se Se Ge Ge Se Se Ge Ge Se Se Ge Ge Se Se Ge Ge Se Se Ge Ge Se Se Ge Ge Se Se Ge Ge Se Se Ge Ge Se Se Ge Ge Se Se Ge La O O Si O O La O O O Si Si O O O La O O Si La O O O O La Si O O La O O O Si Si O O O La O O Si La O O O O La Si O O La O O O Si Si O O O La O O Si O O La La O O Si O O La O O O Si Si O O O La O O Si La O O O O La Si O O La O O O Si Si O O O La O O Si La O O O O La Si O O La O O O Si Si O O O La O O Si O O La", "substrate_atoms": 120, "positions_from_the_learned_potential_A": [[-4.74, 2.82, 6.97], [-6.63, 4.54, 7.18], [-4.73, 2.26, 9.44], [-6.63, 0.55, 9.66], [-4.73, 4.04, 12.49], [-6.62, 2.34, 12.76], [-4.73, 0.05, 14.98], [-6.62, 1.75, 15.25], [-4.73, 2.82, 17.94], [-6.62, 4.52, 18.21], [-4.73, 2.23, 20.44], [-6.62, 0.53, 20.7], [-4.73, 4.04, 23.39], [-6.62, 2.34, 23.66], [-4.73, 0.05, 25.89], [-6.62, 1.75, 26.16], [-4.7, 2.9, 28.93], [-6.63, 4.57, 29.16], [-4.7, 2.27, 31.47], [-6.62, 0.64, 31.56], [-4.74, 7.39, 6.97], [-6.63, 9.11, 7.18], [-4.73, 6.83, 9.44], [-6.63, 5.12, 9.66], [-4.73, 8.61, 12.49], [-6.62, 6.91, 12.76], [-4.73, 4.62, 14.98], [-6.62, 6.33, 15.25], [-4.73, 7.39, 17.94], [-6.62, 9.09, 18.21], [-4.73, 6.81, 20.44], [-6.62, 5.1, 20.7], [-4.73, 8.61, 23.39], [-6.62, 6.91, 23.66], [-4.73, 4.62, 25.89], [-6.62, 6.33, 26.16], [-4.71, 7.43, 28.92], [-6.62, 0.0, 29.18], [-4.73, 6.88, 31.38], [-6.57, 5.08, 31.66], [-0.95, 2.82, 6.97], [-2.84, 4.54, 7.18], [-0.95, 2.26, 9.44], [-2.84, 0.55, 9.66], [-0.95, 4.04, 12.49], [-2.84, 2.34, 12.76], [-0.95, 0.05, 14.98], [-2.84, 1.75, 15.25], [-0.95, 2.82, 17.94], [-2.84, 4.52, 18.21], [-0.95, 2.23, 20.44], [-2.84, 0.53, 20.7], [-0.95, 4.04, 23.39], [-2.84, 2.34, 23.66], [-0.95, 0.05, 25.89], [-2.84, 1.75, 26.16], [-0.88, 2.94, 28.93], [-2.83, 4.58, 29.22], [-0.93, 2.3, 31.5], [-2.8, 0.6, 31.64], [-0.95, 7.39, 6.97], [-2.84, 9.11, 7.18], [-0.95, 6.83, 9.44], [-2.84, 5.12, 9.66], [-0.95, 8.61, 12.49], [-2.84, 6.91, 12.76], [-0.95, 4.62, 14.98], [-2.84, 6.33, 15.25], [-0.95, 7.39, 17.94], [-2.84, 9.09, 18.21], [-0.95, 6.81, 20.44], [-2.84, 5.1, 20.7], [-0.95, 8.61, 23.39], [-2.84, 6.91, 23.66], [-0.95, 4.62, 25.89], [-2.84, 6.33, 26.16], [-0.91, 7.47, 28.85], [-2.82, 0.02, 29.21], [-0.95, 6.79, 31.34], [-2.86, 5.17, 31.75], [-8.52, 2.82, 6.97], [-10.41, 4.54, 7.18], [-8.52, 2.26, 9.44], [-10.41, 0.55, 9.66], [-8.52, 4.04, 12.49], [-10.41, 2.34, 12.76], [-8.52, 0.05, 14.98], [-10.41, 1.75, 15.25], [-8.52, 2.82, 17.94], [-10.41, 4.52, 18.21], [-8.52, 2.23, 20.44], [-10.41, 0.53, 20.7], [-8.52, 4.04, 23.39], [-10.41, 2.34, 23.66], [-8.52, 0.05, 25.89], [-10.41, 1.75, 26.16], [-8.58, 2.91, 28.87], [-10.39, 4.57, 29.16], [-8.52, 2.27, 31.47], [-10.4, 0.61, 31.69], [-8.52, 7.39, 6.97], [-10.41, 9.11, 7.18], [-8.52, 6.83, 9.44], [-10.41, 5.12, 9.66], [-8.52, 8.61, 12.49], [-10.41, 6.91, 12.76], [-8.52, 4.62, 14.98], [-10.41, 6.33, 15.25], [-8.52, 7.39, 17.94], [-10.41, 9.09, 18.21], [-8.52, 6.81, 20.44], [-10.41, 5.1, 20.7], [-8.52, 8.61, 23.39], [-10.41, 6.91, 23.66], [-8.52, 4.62, 25.89], [-10.41, 6.33, 26.16], [-8.51, 7.38, 29.07], [-10.38, 0.01, 29.26], [-8.45, 6.89, 31.57], [-10.41, 5.27, 32.29], [-4.42, 5.39, 53.23], [-2.73, 6.68, 53.18], [-5.77, 7.06, 53.51], [-6.97, 6.72, 52.48], [-6.55, 5.18, 52.0], [-3.79, 4.09, 51.33], [-7.02, 3.07, 50.99], [-2.64, 1.03, 50.95], [-7.0, 7.74, 51.23], [-5.83, 0.96, 50.55], [-7.14, 0.0, 50.44], [-4.05, 4.28, 49.74], [-5.43, 3.56, 49.27], [-4.04, 5.84, 49.31], [-2.77, 3.47, 49.06], [-4.06, 1.0, 48.96], [-7.55, 8.84, 48.89], [-4.69, 8.14, 48.0], [-4.28, 6.57, 47.86], [-6.93, 3.73, 47.13], [-5.49, 5.85, 47.04], [-2.92, 6.41, 46.94], [-5.32, 1.83, 46.87], [-2.75, 1.28, 46.77], [-6.99, 8.3, 46.68], [-3.97, 2.0, 45.96], [-3.55, 3.57, 45.82], [-6.52, 4.51, 44.97], [-4.16, 5.62, 44.89], [-5.43, 7.95, 44.77], [-4.19, 1.24, 44.53], [-2.82, 8.02, 44.48], [-4.19, 8.82, 44.09], [-6.83, 4.42, 43.39], [-2.52, 5.23, 43.0], [-6.85, 2.86, 42.95], [-5.59, 5.29, 42.71], [-6.87, 7.63, 42.59], [-4.51, 8.73, 42.51], [-7.48, 0.54, 41.66], [-7.07, 2.1, 41.52], [-4.05, 4.95, 40.8], [-2.6, 2.83, 40.7], [-5.71, 2.26, 40.61], [-8.11, 6.84, 40.54], [-5.54, 7.4, 40.44], [-4.1, 0.37, 40.35], [-6.75, 6.67, 39.62], [-6.27, 5.14, 39.48], [-3.46, 4.37, 38.63], [-6.95, 3.13, 38.51], [-2.55, 0.65, 38.43], [-7.0, 7.42, 38.17], [-5.56, 0.54, 38.2], [-6.96, 8.98, 37.73], [-3.86, 4.12, 37.07], [-5.19, 3.19, 36.93], [-3.92, 5.58, 36.39], [-2.7, 3.09, 36.54], [-3.98, 1.05, 36.46], [-7.21, 0.04, 36.14], [-4.39, 8.08, 35.44], [-3.99, 6.51, 35.07], [-5.22, 6.04, 34.15], [-2.54, 6.51, 34.35], [-6.57, 7.83, 34.23], [-10.09, 5.39, 53.23], [-8.41, 6.68, 53.18], [-0.1, 7.06, 53.51], [-1.29, 6.72, 52.48], [-0.87, 5.18, 52.0], [-9.47, 4.09, 51.33], [-1.34, 3.07, 50.99], [-8.32, 1.03, 50.95], [-1.32, 7.74, 51.23], [-0.15, 0.96, 50.55], [-1.46, 0.0, 50.44], [-9.72, 4.28, 49.74], [-11.11, 3.56, 49.27], [-9.71, 5.84, 49.31], [-8.45, 3.47, 49.06], [-9.73, 1.0, 48.96], [-1.87, 8.84, 48.89], [-10.37, 8.14, 48.0], [-9.95, 6.57, 47.86], [-1.25, 3.73, 47.13], [-11.17, 5.85, 47.04], [-8.6, 6.41, 46.94], [-11.0, 1.83, 46.87], [-8.43, 1.28, 46.77], [-1.31, 8.3, 46.68], [-9.64, 2.0, 45.96], [-9.23, 3.57, 45.82], [-0.84, 4.51, 44.97], [-9.84, 5.62, 44.89], [-11.11, 7.95, 44.77], [-9.87, 1.24, 44.53], [-8.5, 8.02, 44.48], [-9.87, 8.82, 44.09], [-1.15, 4.42, 43.39], [-8.2, 5.23, 43.0], [-1.17, 2.86, 42.95], [-11.27, 5.29, 42.71], [-1.19, 7.63, 42.59], [-10.19, 8.73, 42.51], [-1.81, 0.54, 41.66], [-1.39, 2.1, 41.52], [-9.72, 4.95, 40.8], [-8.28, 2.83, 40.7], [-0.03, 2.26, 40.61], [-2.43, 6.84, 40.54], [-11.21, 7.4, 40.44], [-9.78, 0.37, 40.35], [-1.07, 6.67, 39.61], [-0.59, 5.13, 39.48], [-9.12, 4.43, 38.6], [-1.3, 3.1, 38.55], [-8.23, 0.67, 38.41], [-1.33, 7.4, 38.17], [-11.23, 0.5, 38.21], [-1.28, 8.97, 37.75], [-9.6, 4.09, 37.09], [-10.86, 3.06, 37.02], [-10.0, 5.48, 36.35], [-8.41, 3.13, 36.5], [-9.64, 1.04, 36.47], [-1.56, 0.06, 36.15], [-10.26, 8.05, 35.53], [-9.71, 6.54, 35.18], [-10.75, 6.19, 33.92], [-8.2, 6.47, 34.72], [-0.99, 8.01, 34.21]], "relaxed_positions_A": [[-4.74, 2.82, 6.97], [-6.63, 4.54, 7.18], [-4.73, 2.26, 9.44], [-6.63, 0.55, 9.66], [-4.73, 4.04, 12.49], [-6.62, 2.34, 12.76], [-4.73, 0.05, 14.98], [-6.62, 1.75, 15.25], [-4.73, 2.82, 17.94], [-6.62, 4.52, 18.21], [-4.73, 2.23, 20.44], [-6.62, 0.53, 20.7], [-4.73, 4.04, 23.39], [-6.62, 2.34, 23.66], [-4.73, 0.05, 25.89], [-6.62, 1.75, 26.16], [-4.7, 2.93, 28.9], [-6.63, 4.59, 29.13], [-4.71, 2.29, 31.44], [-6.63, 0.66, 31.54], [-4.74, 7.39, 6.97], [-6.63, 9.11, 7.18], [-4.73, 6.83, 9.44], [-6.63, 5.12, 9.66], [-4.73, 8.61, 12.49], [-6.62, 6.91, 12.76], [-4.73, 4.62, 14.98], [-6.62, 6.33, 15.25], [-4.73, 7.39, 17.94], [-6.62, 9.09, 18.21], [-4.73, 6.81, 20.44], [-6.62, 5.1, 20.7], [-4.73, 8.61, 23.39], [-6.62, 6.91, 23.66], [-4.73, 4.62, 25.89], [-6.62, 6.33, 26.16], [-4.72, 7.43, 28.87], [-6.63, -0.0, 29.15], [-4.75, 6.89, 31.33], [-6.58, 5.1, 31.64], [-0.95, 2.82, 6.97], [-2.84, 4.54, 7.18], [-0.95, 2.26, 9.44], [-2.84, 0.55, 9.66], [-0.95, 4.04, 12.49], [-2.84, 2.34, 12.76], [-0.95, 0.05, 14.98], [-2.84, 1.75, 15.25], [-0.95, 2.82, 17.94], [-2.84, 4.52, 18.21], [-0.95, 2.23, 20.44], [-2.84, 0.53, 20.7], [-0.95, 4.04, 23.39], [-2.84, 2.34, 23.66], [-0.95, 0.05, 25.89], [-2.84, 1.75, 26.16], [-0.9, 2.99, 28.86], [-2.84, 4.62, 29.2], [-0.94, 2.33, 31.41], [-2.79, 0.62, 31.61], [-0.95, 7.39, 6.97], [-2.84, 9.11, 7.18], [-0.95, 6.83, 9.44], [-2.84, 5.12, 9.66], [-0.95, 8.61, 12.49], [-2.84, 6.91, 12.76], [-0.95, 4.62, 14.98], [-2.84, 6.33, 15.25], [-0.95, 7.39, 17.94], [-2.84, 9.09, 18.21], [-0.95, 6.81, 20.44], [-2.84, 5.1, 20.7], [-0.95, 8.61, 23.39], [-2.84, 6.91, 23.66], [-0.95, 4.62, 25.89], [-2.84, 6.33, 26.16], [-0.93, 7.44, 28.82], [-2.82, 0.0, 29.18], [-0.96, 6.81, 31.29], [-2.88, 5.22, 31.81], [-8.52, 2.82, 6.97], [-10.41, 4.54, 7.18], [-8.52, 2.26, 9.44], [-10.41, 0.55, 9.66], [-8.52, 4.04, 12.49], [-10.41, 2.34, 12.76], [-8.52, 0.05, 14.98], [-10.41, 1.75, 15.25], [-8.52, 2.82, 17.94], [-10.41, 4.52, 18.21], [-8.52, 2.23, 20.44], [-10.41, 0.53, 20.7], [-8.52, 4.04, 23.39], [-10.41, 2.34, 23.66], [-8.52, 0.05, 25.89], [-10.41, 1.75, 26.16], [-8.59, 2.94, 28.84], [-10.4, 4.62, 29.11], [-8.54, 2.28, 31.42], [-10.44, 0.62, 31.63], [-8.52, 7.39, 6.97], [-10.41, 9.11, 7.18], [-8.52, 6.83, 9.44], [-10.41, 5.12, 9.66], [-8.52, 8.61, 12.49], [-10.41, 6.91, 12.76], [-8.52, 4.62, 14.98], [-10.41, 6.33, 15.25], [-8.52, 7.39, 17.94], [-10.41, 9.09, 18.21], [-8.52, 6.81, 20.44], [-10.41, 5.1, 20.7], [-8.52, 8.61, 23.39], [-10.41, 6.91, 23.66], [-8.52, 4.62, 25.89], [-10.41, 6.33, 26.16], [-8.52, 7.36, 29.03], [-10.4, -0.03, 29.21], [-8.46, 6.9, 31.52], [-10.42, 5.28, 32.23], [-4.42, 5.38, 53.2], [-2.73, 6.66, 53.15], [-5.77, 7.04, 53.48], [-6.97, 6.71, 52.45], [-6.55, 5.16, 51.97], [-3.79, 4.07, 51.3], [-7.02, 3.05, 50.95], [-2.64, 1.02, 50.92], [-7.0, 7.73, 51.19], [-5.83, 0.94, 50.52], [-7.14, -0.01, 50.41], [-4.05, 4.26, 49.7], [-5.43, 3.55, 49.23], [-4.04, 5.83, 49.28], [-2.77, 3.45, 49.03], [-4.06, 0.98, 48.92], [-7.55, 8.82, 48.86], [-4.69, 8.12, 47.97], [-4.28, 6.56, 47.82], [-6.93, 3.71, 47.1], [-5.49, 5.83, 47.01], [-2.92, 6.39, 46.91], [-5.32, 1.82, 46.84], [-2.75, 1.26, 46.74], [-6.99, 8.28, 46.65], [-3.97, 1.99, 45.92], [-3.55, 3.55, 45.79], [-6.52, 4.5, 44.94], [-4.16, 5.6, 44.86], [-5.43, 7.94, 44.74], [-4.19, 1.23, 44.5], [-2.82, 8.0, 44.45], [-4.19, 8.8, 44.05], [-6.83, 4.41, 43.36], [-2.52, 5.21, 42.97], [-6.85, 2.84, 42.91], [-5.59, 5.28, 42.68], [-6.87, 7.61, 42.55], [-4.51, 8.71, 42.47], [-7.48, 0.52, 41.63], [-7.07, 2.08, 41.49], [-4.05, 4.93, 40.76], [-2.6, 2.81, 40.67], [-5.71, 2.25, 40.58], [-8.11, 6.82, 40.5], [-5.54, 7.38, 40.41], [-4.1, 0.36, 40.31], [-6.75, 6.66, 39.58], [-6.26, 5.12, 39.43], [-3.44, 4.36, 38.57], [-6.96, 3.11, 38.48], [-2.55, 0.64, 38.38], [-6.99, 7.39, 38.13], [-5.55, 0.52, 38.15], [-6.95, 8.96, 37.69], [-3.85, 4.1, 37.02], [-5.19, 3.19, 36.88], [-3.87, 5.55, 36.3], [-2.7, 3.05, 36.47], [-3.98, 1.04, 36.41], [-7.19, -0.0, 36.09], [-4.33, 8.05, 35.3], [-3.99, 6.46, 34.96], [-5.26, 5.99, 34.09], [-2.59, 6.4, 34.14], [-6.59, 7.79, 34.2], [-10.09, 5.38, 53.2], [-8.41, 6.66, 53.15], [-0.1, 7.04, 53.48], [-1.29, 6.71, 52.45], [-0.87, 5.16, 51.97], [-9.47, 4.07, 51.3], [-1.34, 3.05, 50.95], [-8.32, 1.02, 50.92], [-1.32, 7.73, 51.19], [-0.15, 0.94, 50.52], [-1.46, -0.01, 50.41], [-9.72, 4.26, 49.7], [-11.11, 3.55, 49.23], [-9.71, 5.83, 49.28], [-8.45, 3.45, 49.03], [-9.73, 0.98, 48.92], [-1.87, 8.82, 48.86], [-10.37, 8.12, 47.97], [-9.95, 6.56, 47.82], [-1.25, 3.71, 47.1], [-11.17, 5.83, 47.01], [-8.6, 6.39, 46.91], [-11.0, 1.82, 46.84], [-8.43, 1.26, 46.74], [-1.31, 8.28, 46.65], [-9.64, 1.99, 45.92], [-9.23, 3.55, 45.79], [-0.84, 4.5, 44.94], [-9.84, 5.6, 44.86], [-11.11, 7.94, 44.74], [-9.87, 1.23, 44.5], [-8.5, 8.0, 44.45], [-9.87, 8.8, 44.05], [-1.15, 4.41, 43.36], [-8.2, 5.21, 42.97], [-1.17, 2.84, 42.91], [-11.27, 5.28, 42.68], [-1.19, 7.61, 42.55], [-10.19, 8.71, 42.47], [-1.81, 0.52, 41.63], [-1.39, 2.08, 41.49], [-9.72, 4.93, 40.76], [-8.28, 2.81, 40.67], [-0.03, 2.25, 40.58], [-2.43, 6.82, 40.5], [-11.21, 7.38, 40.41], [-9.78, 0.36, 40.31], [-1.07, 6.65, 39.58], [-0.58, 5.11, 39.44], [-9.11, 4.41, 38.56], [-1.31, 3.07, 38.52], [-8.22, 0.65, 38.35], [-1.32, 7.38, 38.13], [-11.23, 0.49, 38.16], [-1.28, 8.95, 37.72], [-9.6, 4.09, 37.05], [-10.87, 3.07, 36.97], [-9.99, 5.48, 36.32], [-8.41, 3.12, 36.45], [-9.64, 1.04, 36.43], [-1.55, 0.02, 36.11], [-10.25, 8.03, 35.44], [-9.72, 6.51, 35.11], [-10.78, 6.13, 33.88], [-8.23, 6.41, 34.6], [-1.03, 7.96, 34.2]], "largest_force_eV_per_A": 0.073}, "notes_on_the_results": {"warnings": ["In the slab of La₂Si₂O₇, the elements' potentials have shifted from the bulk's by amounts that differ by 0.36 eV, and their mean places its edges.", "The calculated cell of GeSe differs in shape from its measured one by over 5%, so the fit and the strains may not be the real crystal's.", "Alone, the slab of La₂Si₂O₇ has rearranged, moving an atom of La by 2.6 Å. Its bare levels are that slab's, and the work is measured against it.", "The joined cell is the search's own, and wasn't started again from the lower bare film, so it may not be the lowest. A lower one would have a higher work, and could have another line-up and dipole.", "The comparison with measurements had each search's own bare slabs and joined cell, so it doesn't test a work that is found this way."], "why_null": "Values of valence_offset_eV, conduction_offset_eV, interface_dipole_eV, alignment and other_endings that aren't known to be sound are left out."}, "run_times": ["structure search with the learned potential PET-MAD and D3 (252 atoms): 1,018 s on 16 vCPUs (AMD EPYC).", "r²SCAN+rVV10 potentials and edges of a bulk crystal in our DFT code, 2 runs (8 to 44 atoms): 7 to 11 s each on 16 vCPUs (AMD EPYC).", "HSE06 band edges of a bulk crystal in our DFT code (8 atoms): 10 s on 16 vCPUs (AMD EPYC).", "HSE06 band edges of a bulk crystal in our DFT code (44 atoms): 19 s on 60 vCPUs (AMD EPYC).", "r²SCAN+rVV10 relaxation of a slab in our DFT code, 5 runs (120 to 252 atoms): 148 to 2,308 s each on 16 vCPUs (AMD EPYC, Intel Xeon).", "r²SCAN+rVV10 single point of a slab in our DFT code, 5 runs (120 to 252 atoms): 44 to 321 s each on 16 vCPUs (AMD EPYC).", "r²SCAN+rVV10 relaxation of the film that starts from the table's slab in our DFT code (132 atoms): 205 s on 16 vCPUs (Intel Xeon).", "r²SCAN+rVV10 single point of the film that starts from the table's slab in our DFT code (132 atoms): 122 s on 16 vCPUs (Intel Xeon).", "HSE06 band edges of GeSe, at listed points and over the zone, in our DFT code (8 atoms): 22 s on 16 vCPUs (Intel Xeon).", "HSE06 band edges of La₂Si₂O₇, at listed points and over the zone, in our DFT code (44 atoms): 33 s on 16 vCPUs (Intel Xeon)."]}